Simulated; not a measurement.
{"formula": "C6H12N4O6", "space_group": "P2_1/c", "property": "refractive index and optical absorption", "method": {"name": "r²SCAN+rVV10 by independent particles, moved to HSE06's gap, without excitons, local fields, phonons or spin–orbit coupling", "program": "dft", "known_error": "In our tests on three crystals of molecules or rare-gas atoms the refractive index was 6 to 9% too high, partly because their relaxed cells are denser than the measured ones."}, "notes": ["Local fields, which are strong in a molecule or a molecular ion, would lower the index most along its bonds, and can halve the birefringence, though they hardly changed a carbonate's.", "The onsets rest on HSE06's gap, which is too narrow in such crystals, and leave out excitons, which lower a real edge and so take back much of that error, or reverse it. In our two tests, that gap lay 0.3 and 0.4 eV above the measured edge of absorption.", "Coordinates of k are in the reciprocal axes of the conventional cell.", "The remaining notes are on the crystal's structure and ground state.", "In a crystal of molecules, the gap in r²SCAN+rVV10 was typically 35 to 45% narrower than by G₀W₀ in our tests."], "structure": {"cell": {"a": 5.857, "b": 7.202, "c": 12.239, "beta": 97.91}, "sites": [["C", "4e", 0.0998, 0.028, 0.0279], ["C", "4e", 0.2624, 0.5474, 0.1296], ["C", "4e", 0.2643, 0.1401, 0.9746], ["H", "4e", 0.0513, 0.5711, 0.9085], ["H", "4e", 0.0784, 0.0991, 0.7304], ["H", "4e", 0.1471, -0.0078, 0.1141], ["H", "4e", 0.416, 0.5639, 0.2906], ["H", "4e", 0.4469, 0.7194, -0.0026], ["H", "4e", 0.4379, 0.1706, 0.3077], ["O", "4e", 0.2328, 0.1773, 0.8755], ["O", "4e", 0.2713, 0.6012, 0.0318], ["O", "4e", 0.4451, 0.1935, 0.0421], ["N", "4e", 0.0829, 0.0528, 0.6528], ["N", "4e", 0.4335, 0.587, 0.211]], "relaxed_in": "r²SCAN+rVV10", "starting_structure": "a measured one from the Crystallography Open Database"}, "values": {"refractive_index_at_long_wavelengths": 1.61, "electronic_permittivity": 2.59, "refractive_index_at_589_nm": 1.64, "refractive_index_at_589_nm_by_polarisation": {"along b": 1.54, "at 34° from c": 1.63, "at 42° from a": 1.73}, "birefringence_at_long_wavelengths": 0.18, "birefringence_at_589_nm": 0.19, "abbe_number": 30, "onset_of_direct_absorption_at_1_per_μm_eV": 3.93, "onset_above_band_gap_eV": 0.0, "onset_of_direct_absorption_at_10_per_μm_eV": 4.54, "direct_absorption_at_589_nm_per_μm": 0, "efficiency_of_an_ideal_solar_cell_0.5_μm_thick_by_direct_absorption_percent": 0.1}, "ground_state": {"method": "r²SCAN+rVV10", "program": "dft", "energy_above_hull_meV_per_atom": 96, "magnetic_order": "none"}, "notes_on_the_results": {"notes": ["Every transition is moved up by 1.11 eV, which makes the least direct gap 3.93 eV, as in HSE06. That is also its band gap.", "The transition across r²SCAN+rVV10's least direct gap, at the zone-boundary point k = (0.5, 0, 0), is weak: its Kane energy 2|p|²/m is 0.11 eV, as a mean over polarisations. Several states lie at each end, and the Kane energy is summed over those at one end. The first transition at that point whose mean Kane energy is 1 eV or more lies 1.31 eV higher.", "Some polarisation reaches 1 per μm at 3.93 eV, and at 4.11 eV all of them do, a spread of 0.18 eV. The first polarisation lies along b and the last at 20° from c, 90° apart.", "Up to 11 eV, the mean ε₂, smoothed by 0.1 eV, has 6 peaks, of which the lowest in energy and the most prominent are 0.59 at 4.5 eV, 1.7 at 5.8 eV, 2.5 at 8.1 eV and 2.5 at 9.0 eV.", "The remaining notes are on the crystal's structure and ground state.", "Its volume ends 7% smaller and its cell's b ends 9% shorter than in the measured structure from which it began. The calculation leaves out thermal and zero-point expansion."]}, "run_times": {"this_property": ["HSE06 single point with band energies (56 atoms, 24 k-points, bands at 5 k-points): 27 s on 32 vCPUs (Intel Xeon).", "r²SCAN+rVV10 single point with independent-particle optics (56 atoms, 36 k-points, 18-point k-mesh for the optics, 221 bands, k·p interpolation between the k-points): 59 s on 16 vCPUs (Intel Xeon).", "r²SCAN+rVV10 single point with independent-particle optics (56 atoms, 36 k-points, 1 k-point for the optics, 77 empty bands): 29 s on 16 vCPUs (Intel Xeon).", "Together these used 38 vCPU-minutes."]}}